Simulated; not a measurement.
{"formula": "Sc2Fe3Ge", "space_group": "P6_3/mmc", "property": "optical response and colour of a metal", "method": {"name": "r²SCAN", "program": "dft", "known_error": "In our tests on 21 metals, its reflectance near 633 nm missed the measured one by 4 percentage points in the median, but by 19 to 28 in copper, TiN and AuAl₂, and in an earlier test by 38 in VN."}, "notes": ["The spectrum is that of independent particles, without local fields or spin–orbit coupling. The free electrons' damping isn't calculated, but taken as 0.1 eV. The transitions between bands are smeared by 0.1 eV, and their lifetimes, which would smooth peaks and dips, are left out.", "A reflectance is a flat surface's at normal incidence, and the colour is that of its mirror reflection in daylight. They and ε are means over polarisations. The film is free-standing and has that mean ε, and the sunlight is AM1.5G. The sphere is far smaller than the wavelength, and a value for a range is a mean over photon energy.", "These are the figures of the magnetic order that is given, and can change much with that order. The plasma energy and colour can be far off if the moments are false.", "The remaining notes are on the crystal's structure and ground state.", "r²SCAN puts the magnetic metals Cr, Fe and Co too low in energy beside many of their compounds, so one that has been made can seem unstable, most of all where that element is among its competing phases.", "r²SCAN can give a metal moments that are too large, or that the real one lacks, and can choose the wrong order."], "caution": "Some of these results are doubtful; see the notes after them.", "values": {"unscreened_plasma_energy_of_free_electrons_eV": null, "polarisation_of_plasmon_and_onset": "none, as they are those of the mean ε", "lowest_plasmon_eV": null, "interband_onset_eV": null, "reflectance_percent": {"450 nm": 53, "550 nm": 54, "633 nm": 57, "650 nm": 58}, "permittivity_at_633_nm": {"ε1": -1.7, "ε2": 24}, "interband_ε2": {"0.5 eV": 37, "0.75 eV": 52, "1 eV": 47, "1.25 eV": 37, "1.5 eV": 32, "2 eV": 23, "3 eV": 14, "5 eV": 10}, "plasmonic_quality_−ε1/ε2_at_633_nm": 0.07, "colour_CIELAB": {"L*": 79, "a*": 1, "b*": 1, "C*": 1}, "sunlight_absorbed_by_an_opaque_piece_percent": 42, "daylight_through_a_10_nm_film_percent": 21, "width_of_hyperbolic_range_eV": 0.0, "absorption_of_a_small_sphere_in_water_um2_per_um3": {"400 to 700 nm": 14, "700 to 1350 nm": 3.7}, "mean_interband_ε2_from_800_to_2500_nm": 42}, "structure": {"cell": {"a": 5.028, "c": 8.197}, "sites": [["Sc", "4f", "1/3", "2/3", 0.0618], ["Fe", "6h", 0.8273, 0.6546, 0.25], ["Ge", "2a", 0, 0, 0]], "relaxed_in": "r²SCAN", "starting_structure": "a calculated one from the Open Quantum Materials Database"}, "ground_state": {"method": "r²SCAN", "program": "dft", "energy_above_hull_meV_per_atom": 44, "magnetic_order": "antiferromagnetic"}, "notes_on_the_results": {"notes": ["In this method it is a semimetal, whose few free carriers depend on how the Fermi level is smeared. Their plasma energy comes out about 1.0 eV (1.0 across c and 1.2 along c), which is too rough to count as a value, and the plasmon gets none either.", "Up to 8 eV, the mean ε₂ of the transitions between bands has a local peak of 52 at 0.8 eV. It is already over 1 at 0.3 eV, the lowest energy that is looked at, so no onset is given.", "At 633 nm, depending on the polarisation, it reflects 54% across c and 63% along c, a contrast of 9 points.", "The absorption of a small sphere of it in water has no strong, clear peak between 0.5 and 5 eV, but rises to 52 μm² per μm³ by 5 eV. The sphere's plasmon needs ε₁ near −3.5 and a small ε₂.", "From 4.14 eV to 4.72 eV, ε₁ is negative for one polarisation and positive for another, and that is the widest of several such stretches. But to count as hyperbolic it has to be larger in size than ε₂ in both, and no such range is 0.05 eV wide. Within that stretch it comes nearest at 4.28 eV, where ε is 0.23 + 8.9i across c and −0.89 + 9.7i along c."]}, "run_times": {"this_property": ["r²SCAN single point with independent-particle optics (12 atoms, 600 k-points, 190 bands, k·p interpolation between the k-points, spin-polarised): 1.7 min on 16 vCPUs (AMD EPYC)."]}}